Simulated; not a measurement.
{"material": "C2/m Ni₃Sn₄(20-1) on R-3m HgIn(10-14)", "family": "joints between two conductors", "design": {"substrate": "HgIn", "film": "Ni3Sn4", "fit": 1}, "method": "One abrupt interface between two stoichiometric slabs in vacuum, at 0 K, with the film strained to the substrate. Each crystal was relaxed beforehand in r²SCAN+rVV10 in VASP. The learned potential PET-MAD ranked its faces and endings, and with D3 chose the arrangement, and but for a ferromagnet set the film's thinning and inner displacements and each slab's far face, which DFT holds as they are. r²SCAN+rVV10 in our DFT code (PAW, 480 eV, dipole correction) relaxed up to 6 Å on each side of the interface, and the same atoms of each slab alone, for up to three pairs of endings. The values are those of the pair with the highest work of separation less what its two cuts cost in the potential.", "check_against_measurements": {"summary": "The works were compared with published values for 30 pairs. The 6 pairs of solid elements, whose values rest on estimated surface energies, were 0.27 J/m² off (root mean square), but the 24 of a metal on a carbide, nitride or boride, mostly measured as liquid drops and then raised by 28% (the median by which the solid metals' calculated surface energies exceed their liquids' measured surface tensions), were 1.3 J/m² too high on average, and their differences hardly beat predicting none (1.15 against 1.26 J/m²). The work functions of 41 faces, nearly all of elements, were 0.31 eV off, and 0.11 eV too low on average. Works between other compounds, and the distance, are unchecked. About a fifth of the library was added after this comparison: most of its magnets, ordered alloys and semimetals, every crystal of over 24 atoms, and those with Pr, Nd or a noble gas.", "properties": {"work of separation": {"bar": "missed, with an error in a change of 1.18 J/m², against a bar of 0.45 and 1.44 for predicting no change", "least_change_taken_as_resolved": "1.45 J/m²"}, "contact potential": {"bar": "missed, with an error in a change of 0.41 eV, against a bar of 0.30 and 0.82 for predicting no change", "least_change_taken_as_resolved": "0.45 eV"}}}, "warnings": ["Nothing tests whether the two crystals would react, or whether this interface could be grown. Other faces, endings or oxygen contents can give very different values."], "caution": "Some of these results are doubtful; see the notes after them.", "substrate": {"formula": "HgIn", "space_group": "R-3m", "lattice_lengths_A": [3.67, 3.67, 12.975], "face": "(10-14)", "cells_in_the_ending": 1, "outer_planes_before_relaxing": "HgIn, HgIn at 2.3 Å", "bare_work_function_eV": 4.23}, "film": {"formula": "Ni3Sn4", "space_group": "C2/m", "lattice_lengths_A": [12.135, 4.041, 5.201], "face": "(20-1)", "cells_in_the_ending": 1, "outer_planes_before_relaxing": "Sn, Ni at 0.3 Å, Ni at 0.7 Å, Ni at 1.2 Å", "bare_work_function_eV": 4.45}, "fit": "4 cells of Ni₃Sn₄(20-1) on 5 of HgIn(10-14), with [112] along [3-2-1-1], in 111.1 Å² and 144 atoms; the film is strained by +1.3% and −1.3% in the plane and +0.2% along its normal", "values": {"work_of_separation_J_per_m2": 1.77, "shortest_distance_across_A": 2.53, "contact_potential_eV": 0.22}, "standard_errors": {}, "definitions": {"work_of_separation_J_per_m2": "The energy to part the interface into two relaxed slabs, with the film still strained.", "shortest_distance_across_A": "The shortest distance between an atom of the substrate and one of the film.", "contact_potential_eV": "The film's work function less the substrate's, on the bare faces that join."}, "search": ["the learned potential PET-MAD, with D3's dispersion, relaxed 48 placings of 3 pairs of endings, and has a work of separation of 1.83 J/m² for this one", "HgIn ends, before relaxing and in one cell of its face, in HgIn, HgIn at 2.3 Å", "Ni₃Sn₄ ends, before relaxing and in one cell of its face, in Sn, Ni at 0.3 Å, Ni at 0.7 Å, Ni at 1.2 Å"], "other_endings": ["in the same DFT with Ni₃Sn₄ ending in Sn, Sn at 1.3 Å, Ni at 1.7 Å, Ni at 2.1 Å, which ranks 0.41 J/m² behind: contact potential +0.18 eV and work of separation 1.37 J/m²", "in the same DFT with Ni₃Sn₄ ending in Sn₂, Sn at 1.6 Å, Ni at 1.9 Å, Ni at 2.4 Å, which ranks 0.65 J/m² behind: contact potential +0.49 eV and work of separation 1.12 J/m²"], "bonding": "shortest distance across 2.53 Å (Ni–In, the film's atom first); contacts within 1.17 times their covalent radii and 0.7 Å of both atoms' shortest: Ni–In 9.0 per nm² at 2.53–2.74 Å, Ni–Hg 9.0 per nm² at 2.55–2.87 Å, Sn–Hg 2.7 per nm² at 2.96–3.14 Å, Sn–In 7.2 per nm² at 3.01–3.28 Å", "structure": {"cell_A": [[3.67, 6.055, 0.0], [-14.68, 6.055, 0.0], [0.0, 0.0, 40.32]], "symbols": "Hg In Hg In Hg In Hg In Hg In Hg In Hg In Hg In Hg In Hg In Hg In Hg In Hg In Hg In Hg In Hg In Hg In Hg In Hg In Hg In Hg In Hg In Hg In Hg In Hg In Hg In Hg In Hg In Hg In Hg In Sn Sn Sn Ni Ni Ni Sn Sn Sn Sn Ni Ni Ni Sn Sn Sn Sn Ni Ni Ni Sn Sn Sn Sn Ni Ni Ni Sn Sn Sn Sn Ni Ni Ni Sn Sn Sn Sn Ni Ni Ni Sn Sn Sn Sn Ni Ni Ni Sn Sn Sn Sn Ni Ni Ni Sn Sn Sn Sn Ni Ni Ni Sn Sn Sn Sn Ni Ni Ni Sn Sn Sn Sn Ni Ni Ni Sn Sn Sn Sn Ni Ni Ni Sn", "substrate_atoms": 60, "positions_from_the_learned_potential_A": [[-9.19, 7.79, 7.45], [-9.18, 10.82, 7.85], [-11.02, 9.26, 9.94], [-11.01, 6.3, 10.05], [-12.84, 5.44, 12.28], [-9.17, 8.46, 12.28], [-10.74, 7.67, 15.23], [-11.03, 10.33, 14.23], [-7.92, 9.62, 17.01], [-8.48, 5.92, 16.42], [-11.04, 6.59, 18.08], [-11.17, 9.2, 19.36], [-5.52, 7.79, 7.45], [-9.18, 4.76, 7.85], [-7.35, 9.26, 9.94], [-7.34, 6.3, 10.05], [-9.17, 5.44, 12.28], [-5.5, 8.46, 12.28], [-7.2, 7.86, 14.59], [-11.02, 4.84, 14.5], [-4.93, 9.38, 18.02], [-5.37, 6.73, 16.77], [-8.22, 6.09, 19.3], [-8.06, 9.09, 19.71], [-1.85, 7.79, 7.45], [-5.51, 4.76, 7.85], [-7.35, 3.21, 9.94], [-3.67, 6.3, 10.05], [-5.5, 5.44, 12.28], [-5.5, 2.41, 12.28], [-3.46, 7.42, 14.72], [-7.34, 4.24, 14.28], [-5.52, 3.65, 16.6], [-2.03, 6.62, 17.74], [-5.14, 6.15, 19.53], [-5.62, 3.11, 19.38], [-12.86, 7.79, 7.45], [1.83, 4.76, 7.85], [-0.01, 3.21, 9.94], [0.0, 0.24, 10.05], [1.84, 5.44, 12.28], [-12.84, 8.46, 12.28], [0.03, 1.53, 14.53], [0.04, 4.53, 14.76], [2.36, 4.01, 16.86], [-13.6, 5.86, 16.69], [-14.43, 6.09, 19.58], [0.23, 2.52, 17.99], [-1.85, 1.73, 7.45], [-1.84, 4.76, 7.85], [-3.68, 3.21, 9.94], [0.0, 6.3, 10.05], [-1.84, 5.44, 12.28], [-1.84, 2.41, 12.28], [-0.22, 7.51, 14.46], [-3.63, 4.49, 14.46], [-2.1, 3.9, 16.85], [1.4, 6.89, 16.68], [0.68, 6.15, 19.32], [-2.51, 3.14, 19.65], [-12.13, 5.49, 32.87], [-8.83, 8.45, 32.64], [-11.74, 8.58, 31.3], [-9.79, 10.34, 30.88], [-11.44, 6.11, 30.52], [-9.48, 7.87, 30.03], [-7.49, 9.66, 29.9], [-10.46, 9.73, 28.44], [-10.8, 6.68, 28.16], [-7.34, 9.78, 26.86], [-11.78, 8.55, 26.53], [-9.79, 10.33, 26.11], [-11.46, 6.08, 25.69], [-9.48, 7.87, 25.37], [-9.69, 4.91, 24.06], [-9.11, 10.94, 23.78], [-9.36, 7.97, 22.4], [-7.33, 9.8, 22.18], [-11.81, 8.52, 21.72], [-9.79, 10.32, 21.34], [-11.5, 6.04, 20.97], [-5.71, 8.52, 32.87], [-6.07, 5.42, 32.64], [-8.99, 5.55, 31.3], [-7.03, 7.31, 30.88], [-5.01, 9.14, 30.52], [-6.72, 4.84, 30.03], [-4.73, 6.64, 29.9], [-7.71, 6.71, 28.44], [-8.05, 3.65, 28.16], [-4.59, 6.75, 26.86], [-9.03, 5.52, 26.53], [-7.03, 7.31, 26.11], [-5.04, 9.11, 25.7], [-6.72, 4.84, 25.36], [-3.27, 7.94, 24.07], [-6.35, 7.91, 23.79], [-6.57, 4.96, 22.37], [-4.57, 6.75, 22.17], [-9.02, 5.5, 21.71], [-7.04, 7.31, 21.38], [-5.08, 9.06, 20.97], [-2.96, 5.49, 32.87], [-3.32, 2.39, 32.64], [-2.57, 8.58, 31.3], [-4.28, 4.28, 30.88], [-2.26, 6.11, 30.52], [-3.97, 1.81, 30.03], [-1.98, 3.61, 29.9], [-4.96, 3.68, 28.44], [-1.62, 6.68, 28.16], [-1.84, 3.72, 26.86], [-2.61, 8.55, 26.53], [-4.28, 4.28, 26.11], [-2.28, 6.08, 25.69], [-3.97, 1.81, 25.37], [-0.52, 4.92, 24.07], [-3.6, 4.88, 23.78], [-3.84, 1.92, 22.4], [-1.82, 3.74, 22.18], [-2.63, 8.53, 21.72], [-4.26, 4.26, 21.33], [-2.31, 6.06, 20.94], [-0.2, 2.46, 32.87], [3.1, 5.42, 32.64], [0.18, 5.55, 31.3], [-1.53, 1.26, 30.88], [0.49, 3.08, 30.52], [2.45, 4.84, 30.03], [-13.91, 6.64, 29.9], [1.46, 6.71, 28.44], [1.13, 3.65, 28.16], [-13.77, 6.75, 26.86], [0.15, 5.52, 26.53], [-1.53, 1.25, 26.11], [0.47, 3.05, 25.7], [2.45, 4.84, 25.36], [-12.45, 7.94, 24.08], [-0.85, 1.86, 23.79], [2.59, 4.96, 22.37], [-13.76, 6.76, 22.19], [0.14, 5.49, 21.72], [-1.54, 1.26, 21.38], [0.43, 3.01, 20.97]], "relaxed_positions_A": [[-9.19, 7.79, 7.45], [-9.18, 10.82, 7.85], [-11.02, 9.26, 9.94], [-11.01, 6.3, 10.05], [-12.84, 5.44, 12.28], [-9.17, 8.46, 12.28], [-10.78, 7.73, 15.24], [-11.03, 10.42, 14.24], [-7.96, 9.49, 16.94], [-8.57, 6.03, 16.5], [-11.05, 6.59, 18.08], [-11.16, 9.24, 19.32], [-5.52, 7.79, 7.45], [-9.18, 4.76, 7.85], [-7.35, 9.26, 9.94], [-7.34, 6.3, 10.05], [-9.17, 5.44, 12.28], [-5.5, 8.46, 12.28], [-7.29, 7.81, 14.52], [-10.93, 4.87, 14.53], [-4.9, 9.38, 17.88], [-5.41, 6.63, 16.78], [-8.22, 6.12, 19.32], [-8.05, 9.12, 19.7], [-1.85, 7.79, 7.45], [-5.51, 4.76, 7.85], [-7.35, 3.21, 9.94], [-3.67, 6.3, 10.05], [-5.5, 5.44, 12.28], [-5.5, 2.41, 12.28], [-3.53, 7.43, 14.66], [-7.3, 4.35, 14.38], [-5.51, 3.49, 16.57], [-1.9, 6.6, 17.68], [-5.17, 6.17, 19.56], [-5.67, 3.16, 19.37], [-12.86, 7.79, 7.45], [1.83, 4.76, 7.85], [-0.01, 3.21, 9.94], [0.0, 0.24, 10.05], [1.84, 5.44, 12.28], [-12.84, 8.46, 12.28], [0.04, 1.45, 14.53], [-0.01, 4.44, 14.76], [2.38, 3.96, 16.82], [-13.58, 5.87, 16.81], [-14.47, 6.15, 19.62], [0.21, 2.59, 17.97], [-1.85, 1.73, 7.45], [-1.84, 4.76, 7.85], [-3.68, 3.21, 9.94], [0.0, 6.3, 10.05], [-1.84, 5.44, 12.28], [-1.84, 2.41, 12.28], [-0.14, 7.47, 14.41], [-3.69, 4.49, 14.48], [-2.19, 3.84, 16.85], [1.42, 6.8, 16.67], [0.7, 6.14, 19.32], [-2.53, 3.16, 19.65], [-12.13, 5.52, 32.9], [-8.83, 8.47, 32.67], [-11.74, 8.61, 31.33], [-9.79, 10.36, 30.92], [-11.44, 6.13, 30.55], [-9.48, 7.89, 30.06], [-7.49, 9.69, 29.93], [-10.47, 9.76, 28.48], [-10.8, 6.7, 28.19], [-7.34, 9.8, 26.89], [-11.78, 8.58, 26.56], [-9.79, 10.36, 26.14], [-11.47, 6.09, 25.73], [-9.48, 7.89, 25.37], [-9.69, 4.94, 24.07], [-9.11, 10.96, 23.79], [-9.35, 7.99, 22.41], [-7.32, 9.82, 22.18], [-11.82, 8.55, 21.71], [-9.81, 10.31, 21.35], [-11.51, 6.06, 20.96], [-5.71, 8.54, 32.9], [-6.08, 5.45, 32.67], [-8.99, 5.58, 31.33], [-7.04, 7.34, 30.92], [-5.01, 9.16, 30.55], [-6.72, 4.86, 30.06], [-4.73, 6.66, 29.93], [-7.71, 6.73, 28.48], [-8.05, 3.68, 28.19], [-4.59, 6.77, 26.89], [-9.03, 5.55, 26.56], [-7.03, 7.33, 26.14], [-5.05, 9.12, 25.73], [-6.72, 4.86, 25.36], [-3.27, 7.96, 24.08], [-6.35, 7.93, 23.8], [-6.58, 4.98, 22.37], [-4.56, 6.79, 22.17], [-9.04, 5.51, 21.71], [-7.04, 7.32, 21.4], [-5.08, 9.08, 20.91], [-2.96, 5.52, 32.9], [-3.32, 2.42, 32.67], [-2.57, 8.61, 31.33], [-4.28, 4.31, 30.92], [-2.26, 6.13, 30.55], [-3.97, 1.84, 30.06], [-1.98, 3.63, 29.93], [-4.96, 3.7, 28.48], [-1.62, 6.7, 28.19], [-1.84, 3.75, 26.89], [-2.61, 8.58, 26.56], [-4.28, 4.3, 26.14], [-2.3, 6.09, 25.74], [-3.98, 1.83, 25.37], [-0.52, 4.94, 24.08], [-3.59, 4.91, 23.78], [-3.85, 1.94, 22.4], [-1.82, 3.77, 22.18], [-2.65, 8.54, 21.72], [-4.29, 4.27, 21.35], [-2.32, 6.08, 20.88], [-0.2, 2.49, 32.9], [3.1, 5.45, 32.67], [0.18, 5.58, 31.33], [-1.53, 1.28, 30.92], [0.49, 3.11, 30.55], [2.45, 4.86, 30.06], [-13.91, 6.66, 29.93], [1.46, 6.73, 28.48], [1.13, 3.68, 28.19], [-13.77, 6.77, 26.89], [0.15, 5.55, 26.56], [-1.53, 1.28, 26.14], [0.45, 3.06, 25.73], [2.45, 4.86, 25.36], [-12.46, 7.97, 24.08], [-0.85, 1.88, 23.79], [2.58, 4.98, 22.37], [-13.75, 6.78, 22.19], [0.11, 5.51, 21.72], [-1.57, 1.27, 21.4], [0.42, 3.03, 20.95]], "largest_force_eV_per_A": 0.032}, "notes_on_the_results": {"known_limit": "The crystals have begun to react or mix, which the values include, where atoms have lost at least half of their shortest bonds to their own crystal and are bonded to the other: 1 In of HgIn (from Hg to Ni). Where a line on other endings gives only their values, their warnings weren't printed. Such an ending may have a field, charge in its bands, next to no gap or rearranged atoms, as about half of those in a test of junctions did.", "warnings": ["The interface has rearranged, moving an atom of In in HgIn by 1.7 Å. The work includes that, and another search could end elsewhere."]}, "run_times": ["structure search with the learned potential PET-MAD and D3 (144 atoms): 292 s on 16 vCPUs (AMD EPYC).", "r²SCAN+rVV10 relaxation of a slab in our DFT code, 7 runs (60 to 144 atoms): 79 to 485 s each on 16 vCPUs (AMD EPYC, Intel Xeon).", "r²SCAN+rVV10 single point of a slab in our DFT code, 3 runs (144 atoms): 249 to 425 s each on 60 vCPUs (AMD EPYC).", "r²SCAN+rVV10 single point of a slab in our DFT code, 4 runs (60 to 84 atoms): 64 to 169 s each on 16 vCPUs (AMD EPYC, Intel Xeon)."]}